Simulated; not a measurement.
{"formula": "ErPdTl", "space_group": "P-62m", "property": "surface energy and work function", "of": {"face": "(1 0 -1 0)", "termination": "half a plane of ErPdTl, with Tl at 1.85 Å beneath it as cut"}, "method": {"name": "r²SCAN on a slab", "program": "our DFT code", "known_error": "In our r²SCAN tests, work functions were 0.2 eV too low on average and up to 0.7 (37 faces of 16 crystals), and five elements' mean surface energies within 21% of measurement; compounds' are untested."}, "notes": ["The surface stress is rough: in our test on one face of a metal, it went from 0.8 to 1.9 N/m with the mesh and the thickness.", "The cut leaves half of one plane on each side, and a face that ends in a whole plane can have very different values.", "The cut breaks 14.0 Er–Pd (3.01 to 3.13 Å), 14.0 Er–Tl (3.31 Å) and 10.5 Pd–Tl (2.80 to 2.88 Å) bonds per nm², for the two new faces together.", "The slab is bare and stoichiometric. A learned potential (PET-OMat) chose its cut and starting positions, from which r²SCAN relaxed it. A reconstruction may have been missed, and no other thickness was tried.", "The values leave out spin–orbit coupling.", "The remaining notes are on the crystal's structure and ground state.", "Er is calculated as trivalent, with its 4f electrons held in the core, so their moment and levels are left out. Its PAW file is pslibrary's, regenerated with an added f projector that was set by agreement with VASP.", "The ground state's values with spin–orbit coupling are our DFT code's without it, plus the changes that VASP finds in r²SCAN, since our DFT code can't add it with our PAW files that hold 4f electrons in the core."], "caution": "The crystal's structure or ground state is in some doubt; see the notes after the results.", "values": {"surface_energy_J_per_m2": 1.16, "work_function_eV": 3.88, "tensile_surface_stress_averaged_over_directions_N_per_m": 0.7, "outer_atoms_move_out_from_slab_middle_A": {"Pd": -0.28, "Tl": 0.27, "Er": -0.46}}, "structure": {"cell": {"a": 7.827, "c": 3.647}, "sites": [["Er", "3f", 0.3995, 0, 0], ["Pd", "1a", 0, 0, 0], ["Pd", "2d", "1/3", "2/3", 0.5], ["Tl", "3g", 0.7278, 0, 0.5]], "relaxed_in": "r²SCAN", "starting_structure": "a measured one from the Crystallography Open Database", "slab": {"atoms": 36, "thickness_A": 13.6, "surface_cell": {"a": 3.65, "b": 15.65, "gamma": 90.0}}}, "ground_state": {"method": "r²SCAN", "program": "our DFT code", "energy_above_hull_meV_per_atom": 0, "magnetic_order_without_4f_moments": "none"}, "notes_on_the_results": {"notes": ["Another cut of this face gives 1.21 J/m², as the mean of its two sides.", "The remaining notes are on the crystal's structure and ground state.", "Learned potentials relaxed some other structures of this formula and put them higher, and DFT didn't calculate them, so one may still be lower."]}, "run_times": {"this_property": ["The learned potential PET-OMat, first guess at the structure, which DFT may not use (9 atoms): 8 s on 4 vCPUs (AMD EPYC).", "The learned potential PET-OMat, screening and relaxations of candidate slabs, 3 runs (at most 112 atoms): from 65 s (1 face) to 3.9 min (10 faces) on 16 vCPUs, summing to 6.1 min.", "Our DFT code, r²SCAN relaxation in a fixed cell, 5 runs (cell with vacuum): from 31 s (27 atoms, 30 k-points, 4 steps) to 6.2 min (72 atoms, 15 k-points, 5 steps) on 16 vCPUs, summing to 14 min.", "Our DFT code, r²SCAN relaxation in a fixed cell (36 atoms, 30 k-points, cell with vacuum, 5 steps): 5.6 min on 4 vCPUs (Intel Xeon 6975P-C).", "Our DFT code, r²SCAN single point, 5 runs: from 97 s (9 atoms, 1,020 k-points) to 8.8 min (36 atoms, 60 k-points, cell with vacuum) on 4 vCPUs, summing to 18 min.", "Our DFT code, r²SCAN single point, 6 runs: from 35 s (18 atoms, 105 k-points, cell with vacuum) to 5.5 min (72 atoms, 28 k-points, cell with vacuum) on 16 vCPUs, summing to 11 min.", "Together these used 9.8 vCPU-hours.", "These runs were for 6 cuts of its faces together."]}}